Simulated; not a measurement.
{"material": "amorphous La₀.₆Ga₀.₄O₁.₅ on monolayer WS₂", "family": "amorphous insulators on monolayer channels", "design": {"channel": "WS2", "host": "La", "guest": "Ga", "share": 0.4, "nitrogen": 0}, "what": "one periodic stack of amorphous La₀.₆Ga₀.₄O₁.₅ and monolayer WS₂, with two interfaces", "formula": "Ga18La26W12H8O70S24", "method": "A stack is periodic, with one perfect trigonal prismatic sheet of 12 formula units between the two faces of a film of the insulator. The film was melted and quenched alone by the learned potential PET-MAD, with every mass set to 25 u, and four hydrogens on each face, which extra anions balance (two H₂O in an oxide). Restraints kept it within 21 Å, the anions apart, and each hydrogen on an anion near its face. That potential, with D3's dispersion, laid the sheet on the film and set the stack's height. Then r²SCAN+rVV10 relaxed its atoms for up to about eight steps at Γ, and r²SCAN at one other k-point lined up the sheet and the film's middle by the potentials at their atoms. The insulator's edges are medians over 6 cells of the glass alone, which PET-MAD quenched and r²SCAN relaxed. They are from PBE0 with 1/ε∞ of exact exchange, in one snapshot of PET-MAD's zero-point and 300 K vibrations. The sheet is cut from the 2H crystal, as r²SCAN+rVV10 relaxes that. Its edges are the free sheet's in HSE06, each moved as spin–orbit coupling moves r²SCAN's. The code is our DFT code, but for the crystal, the spin–orbit shifts and the glass's ε∞, which are VASP's.", "check_against_measurements": {"summary": "This method failed its check, against 20 barriers for holes by photoemission on MoS₂ and WS₂ of one or more layers. A change of insulator was 1.31 eV off (root mean square), where 0.5 was allowed and predicting no change gives 1.28. The values were 1.0 eV off, and the worst, one each of TiO₂ and ZnO, 2.5 eV. Three changes of channel on silica were 0.95 eV off, against 0.57. Six conduction edges by internal photoemission were from 0.4 eV too low to 1.4 eV too high. These figures are from before hydrogen was tethered to the anions in the melt. The channel's gap, which the barrier for electrons subtracts, is unchecked, as are the density, the permittivity and the bonds.", "properties": {}}, "caveats": ["The barriers rest on the dipoles of the film's faces, which the potential and the assumed amount of hydrogen set, and the standard errors leave that out. The potential feels no long-range field, and nothing keeps a film unpolarised. So a stack's barriers are for the film's middle, between faces whose own can differ by 2 eV. An insulator that is grown on a sheet may meet it quite differently, and its screening of the sheet's gap isn't included.", "A stack has a gap if r²SCAN gives it over 0.3 eV at its one k-point. The others are averaged in, and the mean is unsound if they are the majority.", "By our own rule, a cell is partly crystallised if its cations' strongest Bragg peak is over half a perfect crystal's. Glassy ones have 0.15 to 0.4 of it, and some lie between.", "The hybrid's gaps of these glasses can miss those of real films by about 2 eV either way. Silica's is 9.9 eV against a measured 8.9 (Afanas'ev and Stesmans, 2000).", "The quick quench leaves defects in some films, such as molecules of water, or silicon with under four anions."], "this_stack": {"electron_barrier_ev": 2.308, "hole_barrier_ev": 0.962, "r2scan_gap_at_one_k_point_ev": 1.909}, "mean_of_all_stacks": {"electron_barrier_ev": 2.59, "hole_barrier_ev": 0.679, "percent_with_a_gap": 100.0}, "partly_crystallised": false, "strongest_bragg_peak_of_the_cations": 0.255, "closest_pair_across_without_hydrogen": {"atoms": "S–O", "angstrom": 2.77}, "hydrogens_on_no_anion": 0, "oxygens_with_two_or_more_hydrogens": 1, "quench_ps": 15.3, "structure_from_learned_potential": {"lattice_angstrom": [[10.97, 0.0, 0.0], [-5.485, 9.5, 0.0], [0.0, 0.0, 25.942]], "sites_fractional": [["W", 0.154, 0.6571, 0.0492], ["S", 0.8182, 0.3213, 0.9899], ["S", 0.8179, 0.3242, 0.1106], ["W", 0.319, 0.9898, 0.0499], ["S", 0.9848, 0.6552, 0.9886], ["S", 0.9844, 0.6545, 0.1067], ["W", 0.1528, 0.1579, 0.0506], ["S", 0.8165, 0.8225, 0.9898], ["S", 0.8201, 0.823, 0.1102], ["W", 0.3195, 0.4907, 0.051], ["S", 0.9862, 0.1603, 0.9919], ["S", 0.9855, 0.1572, 0.1108], ["W", 0.485, 0.8233, 0.0501], ["S", 0.1535, 0.4889, 0.9906], ["S", 0.1524, 0.4922, 0.1108], ["W", 0.4858, 0.3234, 0.0507], ["S", 0.1526, 0.9917, 0.9899], ["S", 0.1513, 0.9895, 0.1093], ["W", 0.6514, 0.6562, 0.0502], ["S", 0.3201, 0.3246, 0.9912], ["S", 0.3189, 0.3236, 0.111], ["W", 0.8181, 0.9895, 0.0506], ["S", 0.4843, 0.6556, 0.9899], ["S", 0.4858, 0.6577, 0.1107], ["W", 0.6519, 0.1564, 0.0504], ["S", 0.3195, 0.8243, 0.9892], ["S", 0.3173, 0.8233, 0.1104], ["W", 0.8161, 0.4872, 0.0491], ["S", 0.4853, 0.157, 0.99], ["S", 0.4846, 0.1559, 0.1107], ["W", 0.9844, 0.8232, 0.0487], ["S", 0.65, 0.4889, 0.9898], ["S", 0.6529, 0.4906, 0.1104], ["W", 0.9849, 0.325, 0.051], ["S", 0.6527, 0.9902, 0.9901], ["S", 0.6519, 0.9896, 0.1105], ["O", 0.3208, 0.6165, 0.6846], ["O", 0.1523, 0.1196, 0.6907], ["O", 0.5072, 0.7262, 0.6079], ["La", 0.623, 0.5964, 0.319], ["La", 0.0722, 0.405, 0.5343], ["O", 0.0703, 0.7347, 0.4029], ["O", 0.0526, 0.5905, 0.7615], ["Ga", 0.7809, 0.2877, 0.4216], ["O", 0.9144, 0.2534, 0.452], ["La", 0.3652, 0.1593, 0.638], ["O", 0.7193, 0.9727, 0.6762], ["La", 0.7362, 0.7037, 0.4529], ["O", 0.0569, 0.0746, 0.8034], ["O", 0.0521, 0.7976, 0.2066], ["O", 0.5429, 0.9707, 0.5312], ["O", 0.2203, 0.4374, 0.8012], ["Ga", 0.0514, 0.7925, 0.4685], ["Ga", 0.9233, 0.5874, 0.3615], ["La", 0.5809, 0.8921, 0.3681], ["La", 0.7135, 0.1203, 0.7424], ["O", 0.0265, 0.7295, 0.673], ["O", 0.9096, 0.6624, 0.508], ["La", 0.7858, 0.0454, 0.5071], ["O", 0.4158, 0.2684, 0.5338], ["Ga", 0.4207, 0.0991, 0.7744], ["O", 0.0139, 0.7947, 0.8454], ["O", 0.3175, 0.9112, 0.6363], ["O", 0.075, 0.1611, 0.3523], ["O", 0.4965, 0.1058, 0.7106], ["O", 0.3269, 0.5032, 0.5402], ["La", 0.0177, 0.2591, 0.8364], ["O", 0.8415, 0.324, 0.7974], ["Ga", 0.891, 0.715, 0.2448], ["Ga", 0.3797, 0.3307, 0.4127], ["O", 0.4673, 0.6734, 0.3236], ["La", 0.9988, 0.9318, 0.3535], ["O", 0.023, 0.1709, 0.5375], ["O", 0.9138, 0.458, 0.5809], ["O", 0.6301, 0.1275, 0.3936], ["O", 0.7406, 0.0088, 0.8138], ["La", 0.4636, 0.0818, 0.4732], ["O", 0.7301, 0.6751, 0.6508], ["O", 0.6174, 0.5899, 0.5402], ["Ga", 0.8052, 0.3054, 0.6227], ["O", 0.8135, 0.1599, 0.5911], ["O", 0.1853, 0.5668, 0.4532], ["O", 0.2191, 0.8983, 0.5016], ["Ga", 0.2223, 0.701, 0.4034], ["O", 0.141, 0.0228, 0.5884], ["Ga", 0.2344, 0.2423, 0.3093], ["O", 0.8706, 0.8693, 0.2654], ["O", 0.4726, 0.0254, 0.8291], ["Ga", 0.3034, 0.5687, 0.6139], ["La", 0.7114, 0.4359, 0.5452], ["La", 0.2423, 0.3753, 0.7173], ["O", 0.8052, 0.8934, 0.5649], ["La", 0.0947, 0.3683, 0.3873], ["O", 0.4453, 0.9564, 0.3096], ["O", 0.2234, 0.9631, 0.7691], ["O", 0.6134, 0.2387, 0.6049], ["La", 0.2027, 0.0734, 0.8675], ["Ga", 0.5374, 0.8993, 0.823], ["O", 0.1637, 0.376, 0.624], ["La", 0.8082, 0.8443, 0.8331], ["La", 0.4159, 0.5031, 0.8485], ["O", 0.4531, 0.2768, 0.7916], ["O", 0.9836, 0.7108, 0.3057], ["Ga", 0.9581, 0.4112, 0.7382], ["O", 0.754, 0.8175, 0.3662], ["O", 0.541, 0.7542, 0.8548], ["O", 0.9984, 0.266, 0.7336], ["La", 0.8795, 0.5331, 0.8314], ["Ga", 0.8569, 0.6816, 0.7013], ["O", 0.696, 0.5882, 0.8658], ["La", 0.1032, 0.7796, 0.5895], ["O", 0.4822, 0.8483, 0.7535], ["O", 0.9962, 0.4456, 0.8834], ["Ga", 0.6742, 0.7257, 0.5916], ["La", 0.4855, 0.1676, 0.329], ["O", 0.8956, 0.841, 0.7416], ["O", 0.3652, 0.1558, 0.4129], ["O", 0.5935, 0.3023, 0.2441], ["La", 0.4003, 0.7323, 0.5041], ["O", 0.2038, 0.3864, 0.2923], ["O", 0.3885, 0.8503, 0.4238], ["La", 0.1673, 0.107, 0.5035], ["Ga", 0.438, 0.4406, 0.5162], ["O", 0.5003, 0.5476, 0.7641], ["O", 0.5115, 0.4843, 0.449], ["Ga", 0.079, 0.9966, 0.7444], ["O", 0.6264, 0.8354, 0.4584], ["O", 0.8171, 0.3405, 0.6899], ["O", 0.7194, 0.5664, 0.2435], ["O", 0.6853, 0.301, 0.4766], ["O", 0.9589, 0.0159, 0.8924], ["O", 0.7511, 0.535, 0.7474], ["O", 0.4155, 0.362, 0.3422], ["O", 0.1889, 0.6192, 0.3396], ["O", 0.7567, 0.5681, 0.383], ["O", 0.4517, 0.3667, 0.6824], ["O", 0.2335, 0.2776, 0.88], ["Ga", 0.5567, 0.4194, 0.7423], ["O", 0.9851, 0.9142, 0.4477], ["La", 0.2445, 0.7762, 0.7193], ["O", 0.2235, 0.6528, 0.5729], ["La", 0.5707, 0.7314, 0.706], ["O", 0.8957, 0.4108, 0.3709], ["La", 0.5578, 0.9856, 0.6201], ["Ga", 0.297, 0.5778, 0.2899], ["O", 0.2251, 0.3103, 0.4472], ["O", 0.2814, 0.6674, 0.235], ["O", 0.2482, 0.0844, 0.2962], ["La", 0.2342, 0.8169, 0.2683], ["La", 0.9731, 0.0857, 0.6264], ["H", 0.5618, 0.2648, 0.2099], ["H", 0.6543, 0.4099, 0.2395], ["H", 0.0405, 0.7552, 0.1728], ["H", 0.8847, 0.9297, 0.2364], ["H", 0.0563, 0.4942, 0.9123], ["H", 0.0775, 0.8215, 0.8161], ["H", 0.9282, 0.0104, 0.9274], ["H", 0.6955, 0.5808, 0.903]]}, "structure_after_r2scan": {"lattice_angstrom": [[10.97, 0.0, 0.0], [-5.485, 9.5, 0.0], [0.0, 0.0, 25.942]], "sites_fractional": [["W", 0.1332, 0.6343, 0.054], ["S", 0.7993, 0.2987, 0.9935], ["S", 0.7981, 0.3013, 0.1151], ["W", 0.2992, 0.9671, 0.0544], ["S", 0.9657, 0.6335, 0.9928], ["S", 0.9619, 0.6304, 0.1123], ["W", 0.1339, 0.1357, 0.055], ["S", 0.7975, 0.7997, 0.9943], ["S", 0.8006, 0.8005, 0.1151], ["W", 0.2999, 0.4675, 0.0559], ["S", 0.9673, 0.138, 0.9957], ["S", 0.9664, 0.1349, 0.1156], ["W", 0.4661, 0.8008, 0.0547], ["S", 0.1346, 0.467, 0.9949], ["S", 0.1328, 0.4694, 0.1159], ["W", 0.4653, 0.3005, 0.0551], ["S", 0.1336, 0.9692, 0.9937], ["S", 0.132, 0.9673, 0.1145], ["W", 0.6322, 0.6336, 0.055], ["S", 0.3003, 0.3023, 0.995], ["S", 0.2997, 0.3004, 0.1164], ["W", 0.7993, 0.9675, 0.055], ["S", 0.4651, 0.6329, 0.9945], ["S", 0.467, 0.6351, 0.116], ["W", 0.633, 0.1336, 0.0546], ["S", 0.3002, 0.801, 0.9937], ["S", 0.2989, 0.8009, 0.1149], ["W", 0.7974, 0.4651, 0.0531], ["S", 0.4661, 0.1344, 0.9941], ["S", 0.4658, 0.1331, 0.1152], ["W", 0.9658, 0.8007, 0.0537], ["S", 0.63, 0.4665, 0.9938], ["S", 0.6331, 0.4666, 0.1149], ["W", 0.966, 0.3025, 0.0554], ["S", 0.633, 0.9669, 0.994], ["S", 0.6326, 0.9672, 0.1154], ["O", 0.3249, 0.6256, 0.6828], ["O", 0.1545, 0.1277, 0.6913], ["O", 0.5119, 0.7321, 0.6053], ["La", 0.6301, 0.6039, 0.3122], ["La", 0.0717, 0.4114, 0.5332], ["O", 0.072, 0.7378, 0.4012], ["O", 0.0568, 0.5921, 0.76], ["Ga", 0.7909, 0.2955, 0.4215], ["O", 0.9256, 0.2606, 0.4496], ["La", 0.3695, 0.1655, 0.64], ["O", 0.7229, 0.9792, 0.6746], ["La", 0.7398, 0.7054, 0.4488], ["O", 0.0464, 0.0715, 0.8034], ["O", 0.0768, 0.7736, 0.2037], ["O", 0.5478, 0.9716, 0.5279], ["O", 0.2249, 0.4365, 0.8013], ["Ga", 0.054, 0.8012, 0.4665], ["Ga", 0.9223, 0.5915, 0.3607], ["La", 0.5858, 0.8981, 0.3664], ["La", 0.7089, 0.119, 0.7416], ["O", 0.0331, 0.7414, 0.6724], ["O", 0.91, 0.6687, 0.5047], ["La", 0.7927, 0.0509, 0.5042], ["O", 0.4247, 0.2756, 0.5291], ["Ga", 0.4205, 0.1081, 0.7758], ["O", 0.013, 0.794, 0.8425], ["O", 0.3241, 0.9182, 0.6359], ["O", 0.0849, 0.1725, 0.3447], ["O", 0.4948, 0.1132, 0.7122], ["O", 0.3259, 0.5007, 0.5409], ["La", 0.0177, 0.2625, 0.8349], ["O", 0.8413, 0.3258, 0.7964], ["Ga", 0.9145, 0.7298, 0.2397], ["Ga", 0.387, 0.3399, 0.4103], ["O", 0.4791, 0.6862, 0.3161], ["La", 0.005, 0.9435, 0.351], ["O", 0.0286, 0.1795, 0.5364], ["O", 0.9161, 0.4689, 0.5814], ["O", 0.6403, 0.1334, 0.3945], ["O", 0.7358, 0.01, 0.815], ["La", 0.4707, 0.0886, 0.4724], ["O", 0.7334, 0.6766, 0.6478], ["O", 0.6206, 0.5996, 0.5367], ["Ga", 0.8064, 0.3117, 0.6214], ["O", 0.8182, 0.1702, 0.5878], ["O", 0.1899, 0.5681, 0.4527], ["O", 0.2207, 0.9072, 0.4997], ["Ga", 0.2239, 0.7032, 0.4044], ["O", 0.1496, 0.0332, 0.5884], ["Ga", 0.2485, 0.2545, 0.3042], ["O", 0.9321, 0.904, 0.255], ["O", 0.4643, 0.0243, 0.8297], ["Ga", 0.3048, 0.5743, 0.6124], ["La", 0.7148, 0.4444, 0.5446], ["La", 0.2421, 0.3814, 0.7155], ["O", 0.8112, 0.902, 0.5638], ["La", 0.1033, 0.3747, 0.3849], ["O", 0.4672, 0.9781, 0.3083], ["O", 0.2223, 0.9723, 0.77], ["O", 0.6139, 0.2434, 0.604], ["La", 0.1904, 0.0623, 0.8657], ["Ga", 0.5325, 0.8993, 0.8235], ["O", 0.1599, 0.3833, 0.6244], ["La", 0.8003, 0.8419, 0.8294], ["La", 0.4195, 0.5, 0.8474], ["O", 0.459, 0.2892, 0.7921], ["O", 0.9809, 0.7175, 0.3055], ["Ga", 0.9576, 0.4125, 0.7367], ["O", 0.762, 0.8229, 0.3587], ["O", 0.5313, 0.7528, 0.8568], ["O", 0.9994, 0.2677, 0.7344], ["La", 0.8799, 0.5352, 0.8289], ["Ga", 0.8602, 0.6869, 0.699], ["O", 0.699, 0.5922, 0.8666], ["La", 0.1117, 0.7895, 0.5883], ["O", 0.4881, 0.8554, 0.7527], ["O", 0.9973, 0.451, 0.8855], ["Ga", 0.6799, 0.733, 0.5892], ["La", 0.5074, 0.1901, 0.3301], ["O", 0.8923, 0.8446, 0.7394], ["O", 0.3815, 0.1693, 0.4101], ["O", 0.6121, 0.3431, 0.2489], ["La", 0.4114, 0.7324, 0.5021], ["O", 0.2209, 0.3983, 0.2831], ["O", 0.3919, 0.8537, 0.4224], ["La", 0.1732, 0.1156, 0.5032], ["Ga", 0.4418, 0.447, 0.5144], ["O", 0.522, 0.5675, 0.766], ["O", 0.5096, 0.4972, 0.4469], ["Ga", 0.0759, 0.0007, 0.7434], ["O", 0.6354, 0.8407, 0.4545], ["O", 0.8167, 0.339, 0.689], ["O", 0.7358, 0.5966, 0.233], ["O", 0.6978, 0.3081, 0.4774], ["O", 0.9482, 0.9958, 0.8946], ["O", 0.7586, 0.5388, 0.7452], ["O", 0.4231, 0.3755, 0.34], ["O", 0.2011, 0.6255, 0.3397], ["O", 0.7487, 0.5603, 0.3789], ["O", 0.4532, 0.378, 0.6834], ["O", 0.2309, 0.2716, 0.8816], ["Ga", 0.5629, 0.4295, 0.742], ["O", 0.9885, 0.9228, 0.4446], ["La", 0.2493, 0.7849, 0.719], ["O", 0.2301, 0.6608, 0.5702], ["La", 0.5744, 0.7369, 0.7028], ["O", 0.9024, 0.4179, 0.3698], ["La", 0.5628, 0.9899, 0.6165], ["Ga", 0.3039, 0.5886, 0.2855], ["O", 0.2267, 0.31, 0.443], ["O", 0.2769, 0.6849, 0.2349], ["O", 0.2719, 0.1002, 0.2933], ["La", 0.2459, 0.8367, 0.2778], ["La", 0.9774, 0.0967, 0.6252], ["H", 0.5619, 0.2948, 0.2181], ["H", 0.6768, 0.4513, 0.2377], ["H", 0.0856, 0.6916, 0.1956], ["H", 0.9356, 0.9632, 0.227], ["H", 0.0755, 0.5167, 0.9059], ["H", 0.0777, 0.8191, 0.8136], ["H", 0.9136, 0.9982, 0.9284], ["H", 0.7048, 0.5943, 0.9039]]}, "definitions": "The barrier for holes is the channel's valence edge less the insulator's, and that for electrons is the insulator's conduction edge less the channel's. By our own rule, the glass's valence edge passes over one filled level for every 20 anions, which in oxides usually puts it 0.2 to 0.7 eV under the highest, and with nitrogen can put it further. Its conduction edge passes over up to as many empty levels that are spread over fewer than ten atoms.", "run_times": ["r²SCAN and HSE06 on the channel in our DFT code, 2 runs (3 to 12 atoms): 22 to 28 s each on 16 vCPUs (AMD EPYC, Intel Xeon).", "melt, quench and vibrations of the glass with PET-MAD, 6 runs (100 atoms): 925 to 2,149 s each on 4 vCPUs (AMD EPYC, Intel Xeon).", "r²SCAN relaxation of the glass in our DFT code, 6 runs (100 atoms): 144 to 600 s each on 16 vCPUs (AMD EPYC).", "levels of the glass in our DFT code, once with HSE06 and twice with dielectric-dependent PBE0, 6 runs (100 atoms): 343 to 1,923 s each on 16 vCPUs (AMD EPYC, Intel Xeon).", "melt and quench of the film with PET-MAD, 16 runs (122 atoms): 1,922 to 2,741 s each on 4 vCPUs (AMD EPYC).", "relaxation of the sheet on the film with PET-MAD and D3, 16 runs (158 atoms): 393 to 560 s each on 4 vCPUs (AMD EPYC).", "r²SCAN+rVV10 relaxation of the stack in our DFT code, 16 runs (158 atoms): 78 to 249 s each on 16 vCPUs (AMD EPYC, Intel Xeon)."]}